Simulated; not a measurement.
{"molecule": "InF2Br", "what": "The cross section and rate for the ionisation of bromodifluoroindium by electrons, with its polarisability, in the gas", "formula": "BrF2In", "about": "Each species is calculated as one molecule in vacuum, in its lowest form found. Molecules are chosen to fill series, and some have never been made.", "series": ["The ions of MF2Br, in the gas", "The ions of InBrX2, in the gas", "The ions of InF2X, in the gas", "The ions of InFₙBr, in the gas", "The ions of InF₃₋ₙBrₙ, in the gas"], "method": {"structure": "The lowest form found of the neutral, a singlet, from starts that the learned potential OrbMol-v2 proposed. It was relaxed in ωB97X-D3(BJ), in PySCF.", "cross_section": "The binary-encounter-Bethe (BEB) model of Kim and Rudd (Phys. Rev. A 50, 3954), a formula with no fitted constant, on the binding and kinetic energies of Hartree–Fock orbitals from PySCF 2.15.1. Those are in def2-TZVP. The level with the largest share (94%) of the orbital that ωB97X-D3(BJ)'s ion lacks is moved to ωB97M-V's vertical ionisation energy, as is any that lies above that, and the others keep Hartree–Fock's energies, which are often too deep. The rates depend strongly on those levels, so they're rougher than the peak. It's the total over all the ions that a collision gives, but leaves out excitation followed by autoionisation. Orbitals of like energies are listed together. Atoms beyond Ne have that basis uncontracted, and SBKJC core potentials, after Huo and Kim (Chem. Phys. Lett. 319, 576). Ionisation from those cores is left out.", "on_G₀W₀'s_levels": "The same sum, on ωB97X-D3(BJ)'s orbitals in that basis, with their binding energies from PySCF's G₀W₀ (density-fitted, by analytic continuation), and with no level moved. Each estimates a band of the photoelectron spectrum, without spin–orbit coupling, though beyond about 20 eV a real band often breaks up into satellites. Levels that DFT puts deeper than 40 eV only keep DFT's energies, and are marked so. A level's make-up is Löwdin's, in the free atoms' orbitals.", "dipole_and_polarisability": "ωB97M-V without its VV10 term, in PySCF, with all electrons in x2c-TZVPPall and diffuse functions. The polarisability is the electronic part alone, from the dipole in small static fields."}, "checks_against_measurements": ["On 13 measured peak cross sections of main-group molecules (etchants, CO2 and halides of Si, Ga, Ge and Sn), BEB on Hartree–Fock's levels is off by a mean of 1.54 Å² (20.6%), and it misses the limits that were set beforehand (20% in values, 50% in their differences, and 85% of those with the right sign). Its mean signed error is -9.8%, and its largest is 3.71 Å². Its differences between related molecules are 38% off, and 10 of the 11 that are clearly not zero have the right sign. On those 13, BEB on G₀W₀'s levels is off by 22.7%, and misses the limits too. On 7 more (alcohols, oxides of nitrogen and C2H2), which are too few to judge, the two are off by 12.5% and 20.6%, or 16.1% and 19.5% with a rough value for SiMe4.", "The rates, and the cross sections away from the peak, aren't checked.", "On 240 measured photoelectron bands up to 20 eV, of 50 small closed-shell molecules with no metal (matched in order), G₀W₀ is off by a mean of 0.24 eV (1.6%) and at most 1.0 eV, which passes the limit of 3% that was set beforehand. On 58 measured first bands of closed shells, many with heavy atoms, G₀W₀ is off by a mean of 0.15 eV (1.3%) and at most 0.5 eV, which passes the limit of 3% that was set beforehand. Radicals' aren't checked.", "On 16 measured polarisabilities (of hydrides, halides, three metallocenes and OsO4), ωB97M-V is off by a mean of 0.31 Å³ (3.6%), which passes the limit of 6% that was set beforehand, as do its trends. It had no case like this one, so this counts as unchecked."], "vertical_ionisation_energy_eV": {"ωB97M-V": 11.64, "PBE0-D3(BJ)": 11.62, "r²SCAN-D4": 11.51, "B2GP-PLYP-D3(BJ)": 11.68, "CCSD(T)": 11.73}, "Hartree–Fock_orbitals_[binding_eV,kinetic_eV,electrons]": [[12.3, 19.1, 4, "moved to the ionisation energy"], [13.7, 31.2, 2], [16.2, 85.0, 4], [16.7, 79.5, 6], [17.9, 69.7, 2], [28.1, 37.2, 2], [30.2, 122.5, 8], [30.8, 99.2, 2], [41.4, 104.0, 4], [99.7, 89.5, 6], [146.8, 59.6, 2], [714.2, 1013.5, 4]], "BEB_cross_section_Å²": {"12 eV": 0.0845, "15 eV": 0.883, "20 eV": 2.58, "30 eV": 5.16, "50 eV": 7.73, "70 eV": 8.58, "100 eV": 8.74, "200 eV": 7.55, "500 eV": 4.82, "1000 eV": 3.04}, "its_peak": {"eV": 90, "Å²": 8.76}, "BEB_rate_coefficient_for_Maxwellian_electrons_m³_per_s": {"kT = 2 eV": {"value": 1.2e-16, "with_the_methods'_highest_and_lowest_ionisation_energies": [1.1e-16, 1.3e-16]}, "kT = 3 eV": {"value": 1.2e-15, "with_the_methods'_highest_and_lowest_ionisation_energies": [1.1e-15, 1.2e-15]}, "kT = 5 eV": {"value": 8.9e-15, "with_the_methods'_highest_and_lowest_ionisation_energies": [8.8e-15, 9.2e-15]}, "kT = 10 eV": {"value": 5.2e-14, "with_the_methods'_highest_and_lowest_ionisation_energies": [5.1e-14, 5.3e-14]}}, "on_G₀W₀'s_levels": {"G₀W₀_levels_[binding_eV,kinetic_eV,electrons,make-up]": [[11.8, 20.9, 4, "94% Br 4p"], [13.0, 52.9, 2, "51% Br 4p, 41% F 2p"], [14.1, 86.6, 4, "98% F 2p"], [14.6, 66.7, 2, "75% F 2p"], [14.6, 79.3, 4, "91% F 2p"], [16.3, 60.7, 2, "61% F 2p, 22% In 5s"], [24.7, 66.0, 2, "48% Br 4s, 44% In 4d"], [26.6, 120.8, 6, "95% In 4d"], [26.7, 69.9, 2, "56% In 4d, 38% Br 4s"], [26.9, 121.0, 2, "99% In 4d"], [35.4, 104.7, 4, "89% F 2s"], [87.1, 89.8, 6, "100% In 4p", "DFT's"], [130.2, 60.4, 2, "100% In 4s", "DFT's"], [672.8, 1012.9, 4, "100% F 1s", "DFT's"]], "BEB_cross_section_Å²": {"12 eV": 0.0351, "15 eV": 0.89, "20 eV": 2.94, "30 eV": 5.81, "50 eV": 8.69, "70 eV": 9.63, "100 eV": 9.81, "200 eV": 8.48, "500 eV": 5.41, "1000 eV": 3.4}, "its_peak": {"eV": 92, "Å²": 9.83}, "BEB_rate_coefficient_for_Maxwellian_electrons_m³_per_s": {"kT = 2 eV": 1.2e-16, "kT = 3 eV": 1.3e-15, "kT = 5 eV": 9.9e-15, "kT = 10 eV": 5.8e-14}, "agreement": "Its first level, at 11.77 eV, is within 1% of ωB97M-V's vertical ionisation energy without its spin–orbit shift. Its peak is 12% above that on Hartree–Fock's levels, and its rate at kT = 3 eV is 7% above theirs."}, "in_ωB97M-V": {"dipole_moment_D": 1.82, "mean_polarisability_Å³": 7.88}, "atoms_in_ωB97X-D3(BJ)_Å": "In 0.000 0.000 0.000; F -0.282 -0.061 -1.905; F 1.369 1.245 0.536; Br -1.235 -1.345 1.552", "run_times": ["ωB97X-D3(BJ) relaxations of a neutral species, with its vibrations, and its single points in four functionals and with spin–orbit coupling, and its ions at that structure, its Hartree–Fock orbitals and its dipole in small fields, in PySCF (4 atoms): 480 s on 4 vCPUs (AMD EPYC).", "ωB97X-D3(BJ) single points of a neutral and its cation, with the neutral's Hartree–Fock orbitals and G0W0 levels, in PySCF (4 atoms): 28 s on 4 vCPUs (AMD EPYC)."]}